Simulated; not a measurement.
{"formula": "HfZr3N", "space_group": "Cm", "property": "optical response and colour of a metal", "method": {"name": "r²SCAN", "program": "dft", "known_error": "In our tests on 21 metals, its reflectance near 633 nm missed the measured one by 4 percentage points in the median, but by 19 to 28 in copper, TiN and AuAl₂, and in an earlier test by 38 in VN."}, "notes": ["The spectrum is that of independent particles, without local fields or spin–orbit coupling. The free electrons' damping isn't calculated, but taken as 0.1 eV. The transitions between bands are smeared by 0.1 eV, and their lifetimes, which would smooth peaks and dips, are left out.", "A reflectance is a flat surface's at normal incidence, and the colour is that of its mirror reflection in daylight. They and ε are means over polarisations. The film is free-standing and has that mean ε, and the sunlight is AM1.5G. The sphere is far smaller than the wavelength, and a value for a range is a mean over photon energy.", "The lowest plasmon is taken as the first energy at which ε₁ rises through zero with an ε₂ under 2, or under 5 if that zero is sharp. The strongest peak of energy loss can lie far higher. Over 8 eV ε₁ often grazes zero, so the plasmon can be many eV wide, and another zero could have counted. Its energy hasn't been tested against measurement."], "caution": "The crystal's structure or ground state is in some doubt; see the notes after the results.", "structure": {"cell": {"a": 10.455, "b": 6.529, "c": 5.669, "beta": 90.13}, "sites": [["Hf", "2a", 0, 0, 0], ["Hf", "2a", 0.2523, 0, 0.3302], ["Zr", "2a", 0.4978, 0, 0.9737], ["Zr", "2a", 0.7463, 0, 0.3272], ["Zr", "4b", 0.2486, 0.2502, 0.8088], ["Zr", "4b", 0.4994, 0.2435, 0.4958], ["N", "2a", 0.3664, 0, 0.6534], ["N", "2a", 0.6306, 0, 0.6568]], "relaxed_in": "r²SCAN", "starting_structure": "a calculated one from the Alexandria database"}, "values": {"unscreened_plasma_energy_of_free_electrons_eV": 1.42, "least_unscreened_plasma_energy_over_polarisations_eV": 1.13, "polarisation_of_plasmon_and_onset": "in the direction in which the crystal conducts best", "lowest_plasmon_eV": 15.89, "interband_onset_eV": null, "reflectance_percent": {"450 nm": 54, "550 nm": 55, "633 nm": 55, "650 nm": 56}, "permittivity_at_633_nm": {"ε1": 1.7, "ε2": 24}, "interband_ε2": {"0.5 eV": 61, "0.75 eV": 38, "1 eV": 35, "1.25 eV": 29, "1.5 eV": 27, "2 eV": 23, "3 eV": 12, "5 eV": 7.2}, "colour_CIELAB": {"L*": 79, "a*": 0, "b*": 0, "C*": 0}, "sunlight_absorbed_by_an_opaque_piece_percent": 44, "daylight_through_a_10_nm_film_percent": 21, "width_of_hyperbolic_range_eV": 0.0, "absorption_of_a_small_sphere_in_water_um2_per_um3": {"400 to 700 nm": 15, "700 to 1350 nm": 4.5}, "mean_interband_ε2_from_800_to_2500_nm": 36}, "ground_state": {"method": "r²SCAN", "program": "dft", "energy_above_hull_meV_per_atom": 45, "magnetic_order": "none"}, "notes_on_the_results": {"notes": ["The free electrons' plasma energy is 1.42 eV (1.8 along a, 1.2 along b and 1.1 along c). The plasmon is given for light polarised in the direction in which the crystal conducts best. That polarisation's ε₁ first rises through zero at 1.64 eV, but with an ε₂ of 20 that is too damped to count as a plasmon. The lowest zero that is sharp, or has little loss, is the plasmon at 15.89 eV.", "For light polarised in the direction in which the crystal conducts best, the ε₂ of the transitions between bands is already over 1 at 0.3 eV, the lowest energy that is looked at, so no onset is given. A clear window, in which it stays under 1 just above the plasmon, is looked for only where the plasmon lies under 5 eV.", "At 633 nm, by axis, ε is −0.11 + 20i nearly perpendicular to the bc plane, 2.0 + 29i at 5° from c and 3.1 + 22i along b. Depending on the polarisation, the reflectance runs from 53 to 59%, a contrast of 6 points.", "The absorption of a small sphere of it in water has no strong, clear peak between 0.5 and 5 eV, but rises to 55 μm² per μm³ by 5 eV. The sphere's plasmon needs ε₁ near −3.5 and a small ε₂.", "From 0.39 eV to 1.63 eV, ε₁ is negative for one polarisation and positive for another, and that is the widest of several such stretches. But to count as hyperbolic it has to be larger in size than ε₂ in both, and no such range is 0.05 eV wide. Within that stretch it comes nearest at 0.64 eV, where ε is −22 + 62i along a and 25 + 35i along c.", "The remaining notes are on the crystal's structure and ground state.", "Another structure of this formula, one from Alexandria in space group Pmn2_1, lies 28 meV per atom below the crystal."]}, "run_times": {"this_property": ["r²SCAN single point with independent-particle optics (10 atoms, 300 k-points, 150-point k-mesh for the optics, 165 bands, k·p interpolation between the k-points): 1.9 min on 4 vCPUs (AMD EPYC)."]}}